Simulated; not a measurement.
{"formula": "BaSi4O9", "space_group": "P-6c2", "property": "core-level shift in X-ray photoemission", "of": {"line": "Ba 3d", "reference": "barium, in space group 229"}, "method": {"name": "r²SCAN without spin–orbit coupling, with a core electron taken out of one atom in a supercell of 84 atoms, and the valence electrons relaxed (ΔSCF). Our own script subtracts the reference crystal's result", "program": "VASP 6.6.1, with our DFT code and pydefect 0.10.1 for a charged supercell's images", "known_error": "In our tests on 16 lines of oxides with a gap, 11 shifts were 0.4 to 1.5 eV above the measured ones, by 1.1 on average, and the others, which were Ti's and those of the narrow-gap Bi₂O₂Se, were up to 0.8 below them."}, "notes": ["The hole leaves the supercell charged. The screening part includes a correction of +0.74 eV for its periodic images, with the electrons' permittivity of 2.7 to 2.8 that our DFT code gives in r²SCAN.", "Counted from the valence band's top, as the known error's measurements of such crystals are too, a shift tells as much of that top as of the atom's charge. Counted from the Fermi level, as most spectra are, the line would lie higher by up to that top's real distance from the conduction band. The top is r²SCAN's, whose error differs between kinds of state, so a small shift between two crystals with unlike tops may be the functional's.", "A positive shift is a higher binding energy than the reference's. The initial-state part is from the level's depth in the ground state, and the screening part is positive where the hole is screened less well than in the reference. Satellites, vibrations and surfaces are left out.", "The level's depth is from the crystal's own cell, and the screening part from two runs of the supercell with the same settings, with the hole and without. There the hole's atom is a species of its own, and the others may have softer PAW files.", "The reference was calculated at its measured structure.", "The remaining notes are on the crystal's structure and ground state.", "The gap in r²SCAN is typically 20 to 30% too narrow, by our tests."], "values": {"binding_energy_from_the_valence_band_top_eV": 778.82, "binding_energy_shift_eV": -1.68, "initial_state_part_eV": -4.17, "screening_part_eV": 2.5, "counted_from": "the valence band's top", "reference_counted_from": "the Fermi level"}, "structure": {"cell": {"a": 6.511, "c": 9.376}, "sites": [["Ba", "2a", 0, 0, 0], ["Si", "2c", "1/3", "2/3", 0], ["Si", "6k", 0.4544, 0.0328, 0.25], ["O", "6k", 0.4024, 0.2567, 0.25], ["O", "12l", 0.1102, 0.4395, 0.107]], "relaxed_in": "r²SCAN", "starting_structure": "a calculated one from the Materials Project"}, "ground_state": {"method": "r²SCAN", "program": "our DFT code", "energy_above_hull_meV_per_atom": 9, "magnetic_order": "none"}, "run_times": {"this_property": ["Our DFT code, r²SCAN DFPT permittivity and Born charges with their ground state (28 atoms, 48 k-points, 48-point k-mesh for the density and further k-points of its own for the field's response): 20 s on 16 vCPUs (AMD EPYC).", "pydefect, image-charge correction: 2 s on 4 vCPUs (AMD EPYC).", "Its runs, timed or not, include those on its reference."]}}